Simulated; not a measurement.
{"formula": "Ba2CoSi2O7", "space_group": "C2/c", "property": "relaxed structure and formation energy", "method": {"name": "r²SCAN+U (U = 2.3 eV on Co)", "program": "dft", "known_error": "On oxides and halides with a U in our tests, it missed measured formation enthalpies by 0.03 eV per atom and volumes by 1% on average. Its competing phases and elements may have used any of our builds. Put on one zero, their energies agreed within 0.13 meV per atom in nine of ten, but about one magnetic run in fifty ended in another state."}, "notes": ["A learned potential took the relaxation's first steps, and DFT finished it. No distortion of lower symmetry was looked for, except any that an order of spins or orbitals brings, so the crystal may be unstable against one.", "The hull is built from a list of measured and predicted phases of these elements, in the same method. Most of those were relaxed by a learned potential and then loosely by DFT, which in a few left the potential's cell as it was.", "The energies of the metals with a U, and of O₂, F₂ and Cl₂, each have a shift that is fitted to measured formation enthalpies.", "A label such as O1 counts that element's sites, in the structure's order.", "The formation energy is relative to bcc Ba, Co's fitted energy, diamond Si and O₂'s fitted energy.", "In our tests on oxides, the gap in r²SCAN with a U missed measured ones by 0.5 eV on average, and was about as often too wide as too narrow.", "r²SCAN+U can choose the wrong magnetic order, or give one to a crystal that really has none."], "caution": "Some of these results are doubtful; see the notes after them.", "structure": {"cell": {"a": 8.469, "b": 10.742, "c": 8.485, "beta": 111.44}, "sites": [["Ba", "8f", 0.2265, 0.0419, 0.4737], ["Co", "4e", 0, 0.7423, 0.25], ["Si", "8f", 0.1135, 0.2823, 0.1378], ["O", "4e", 0, 0.3332, 0.25], ["O", "8f", 0.0272, 0.353, 0.9565], ["O", "8f", 0.1099, 0.1329, 0.1321], ["O", "8f", 0.2001, 0.1563, 0.7637]], "relaxed_in": "r²SCAN+U (U = 2.3 eV on Co)", "before_relaxation": {"source": "a measured one from the Crystallography Open Database", "space_group": "C2/c", "cell": {"a": 8.45, "b": 10.729, "c": 8.474, "beta": 111.37}, "sites": [["Ba", "8f", 0.2261, 0.0422, 0.4738], ["Co", "4e", 0, 0.7418, 0.25], ["Si", "8f", 0.1138, 0.2825, 0.138], ["O", "4e", 0, 0.3329, 0.25], ["O", "8f", 0.0273, 0.3525, 0.9568], ["O", "8f", 0.1093, 0.1324, 0.1322], ["O", "8f", 0.1998, 0.1564, 0.764]]}}, "values": {"formation_energy_eV_per_atom": -3.003, "energy_above_hull_meV_per_atom": 0, "band_gap_eV": 3.94, "gap_is_direct": false, "least_direct_gap_eV": 3.97, "density_g_per_cm3": 4.64, "volume_Å3_per_atom": 14.97, "magnetic_order": "antiferromagnetic", "kind_of_order_is_decided_in_this_method": true, "net_moment_μB_per_formula_unit": 0.0, "dimensions_of_bonding": 3, "is_polar": false, "nearest_neighbours_Å": {"Si–O": 1.61, "Co–O": 1.97, "Ba–O": 2.7}, "neighbours": {"Ba": "8 O at 2.70 to 2.95 Å", "Co": "4 O (2 at 1.97 and 2 at 1.98 Å) [CoO₄ tetrahedron, angles 99 to 117°]", "Si": "4 O (1 at 1.61, 2 at 1.63 and 1 at 1.67 Å) [SiO₄ tetrahedron, angles 103 to 116°]", "O1": "2 Si at 1.67 Å (142° apart) and 2 Ba at 2.95 Å", "O2 and O4": "1 Si at 1.63 Å, 1 Co at 1.97 to 1.98 Å (Si–O–Co 117 to 118°) and 2 Ba at 2.73 to 2.84 Å", "O3": "1 Si at 1.61 Å and 3 Ba (1 at 2.70, 1 at 2.83 and 1 at 2.87 Å)"}, "shortest_distances_of_other_pairs_Å": {"Co–Si": 3.08, "Si–Si": 3.16, "Ba–Si": 3.38, "Ba–Co": 3.87}, "lowest_mixture_of_other_formulas": [{"formula": "BaCoSiO4", "space_group": "P6_3", "share_of_atoms": 0.583, "formation_energy_eV_per_atom": -2.733, "structure_is_from": "the Materials Project"}, {"formula": "BaSiO3", "space_group": "C2/c", "share_of_atoms": 0.417, "formation_energy_eV_per_atom": -3.331, "structure_is_from": "the Materials Project"}], "energy_above_that_mixture_meV_per_atom": -20}, "measured": ["Measured at an unlisted temperature: a = 8.450 Å, b = 10.729 Å, c = 8.474 Å and β = 111.37° (Adams et al., Inorganic Chemistry, 1996; COD 9014052). The relaxed volume is 0.4% larger. In the measured cell, the relaxed fractional coordinates put every atom within 0.01 Å of its measured place.", "Measured: volume 14.91 Å³/atom (diffraction)."], "notes_on_the_results": {"notes": ["Through its 8 O, Ba shares edges with 5 Ba and 3 Si, and corners with 1 Ba, 4 Co and 3 Si. Through its 4 O, Co shares corners with 8 Ba and 4 Si. Through its 4 O, Si shares edges with 3 Ba, and corners with 3 Ba, 2 Co and 1 Si (Si–O–Si 142°).", "Another structure of this formula, a measured one (COD 2201770) in space group P-42_1m, lies 2 meV per atom above the crystal, which counts as a tie, and its volume is about 2% larger.", "The relaxed crystal is itself among the listed phases, and the Materials Project or the COD lists a sample in its space group.", "Occupations of the d shells' natural orbitals, out of 1 for each spin, with U = 2.3 eV on Co: Co, majority 1.00 × 2, 0.99 × 3 and minority 1.00, 0.99, 0.10, 0.09, 0.08.", "The electrons with a U may settle in several states, and this is the lowest that a search found in this cell.", "The band gap is indirect, from the zone-boundary point k = (0.5, 0.5, −0.5) to Γ. The least direct gap lies at the zone-boundary point k = (0.5, 0.5, −0.5). Here k is in the reciprocal axes of the conventional cell."]}, "run_times": {"relaxation_and_ground_state": ["The learned potential PET-OMat, first guess at the structure, which DFT may not use (24 atoms): 16 s on 4 vCPUs (AMD EPYC).", "r²SCAN+U single point, 6 runs (24 atoms): from 12 s to 40 s (both of those: 18 k-points, spin-polarised, light settings) on 4 vCPUs, summing to 2.5 min.", "r²SCAN+U single point, 15 runs (spin-polarised): from 7 s (24 atoms, 30 k-points, light settings) to 22 s (48 atoms, 24 k-points, light settings) on 16 vCPUs (AMD EPYC), summing to 3.6 min.", "r²SCAN+U single point (24 atoms, 120 k-points, spin-polarised): 4 s on one H100 GPU.", "r²SCAN+U search for the lowest filling of the orbitals, 2 runs (24 atoms, spin-polarised, light settings): 14 s (9 k-points) and 52 s (8 k-points) on 4 vCPUs (AMD EPYC).", "r²SCAN+U relaxation (24 atoms, 30 k-points, spin-polarised, 5 steps): 4 s on one H100 GPU.", "r²SCAN+U single point with band energies, 2 runs (24 atoms, 120 k-points, spin-polarised): 92 s (bands at 28 k-points) and 2.4 min (bands at 73 k-points) on 4 vCPUs (AMD EPYC 9R45).", "Together these used 89 vCPU-minutes and 9 s of an H100."]}}